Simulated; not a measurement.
{"formula": "Li3DySb2", "space_group": "P-3m1", "property": "point defect", "of": {"defect": "Zr on Dy's site"}, "method": {"name": "r²SCAN supercell at one k-point, searched from several starting structures in PBEsol, corrected for its size, and set against HSE06's band edges", "program": "VASP 6.6.1, with our DFT code for the band edges and the permittivity, and pydefect 0.10.1 for the correction", "known_error": "Twenty donors' levels were 0.15 eV from measured ones on average, but the seven deeper than 0.1 eV were 0.4 off and the worst 1.4; formation energies were 0.5 eV off for Schottky and Frenkel pairs, nearly all in halides, and a like calculation of neutral oxygen vacancies was 0.8 eV off; those tests had no host whose gap r²SCAN closes."}, "notes": ["Charges from +1 to −1 were calculated, in a supercell of 54 atoms whose images lie 10.6 Å apart. There, at one mean-value k-point, away from Γ, VASP relaxed ten defect structures with PBEsol, and then, with r²SCAN, the best at each charge that the defect held. A relaxation stops, often at its first step in the second functional, once it is predicted to gain under 4 meV more in the first or 8 meV in the second, and that gain is counted. One that runs out of steps may have up to 50 meV left. The size correction (after Kumagai and Oba) uses a static permittivity of 24 to 28 by axis, from our DFT code's perturbation theory with r²SCAN. That functional gives this crystal next to no gap, so the permittivity is a rough one, from a coarse k-mesh that avoids the points of high symmetry.", "The remaining notes are on the crystal's structure and ground state.", "Dy is calculated as trivalent, with its 4f electrons held in the core, so their moment and levels are left out. Its PAW file is pslibrary's, regenerated with an added f projector that was set by agreement with VASP.", "The ground state's values with spin–orbit coupling are our DFT code's without it, plus the changes that VASP finds in r²SCAN, since our DFT code can't add it with our PAW files that hold 4f electrons in the core."], "caution": "Some of these results are doubtful; see the notes after them.", "structure": {"cell": {"a": 4.527, "c": 7.172}, "sites": [["Li", "1a", 0, 0, 0], ["Li", "2d", "1/3", "2/3", 0.1475], ["Dy", "1b", 0, 0, 0.5], ["Sb", "2d", "1/3", "2/3", 0.7479]], "relaxed_in": "r²SCAN", "starting_structure": "a calculated one from the Materials Project"}, "values": {"host_band_gap_eV": 0.12, "stable_charges": [1, 0], "transition_levels": [{"charges": "+1/0", "above_valence_band_eV": 0.01, "below_conduction_band_eV": 0.11}], "formation_energy_with_fermi_level_at_valence_band_top_eV": {"+1": 0.6, "0": 0.6, "-1": 1.06}, "formation_energy_with_fermi_level_in_mid_gap_eV": 0.6, "growth_for_these_energies": {"favours_the_defect": "most", "chemical_potentials_from_elements_at_0_K_eV": {"Zr": -0.91, "Dy": -2.13}, "in_equilibrium_with": ["solid Li₃Sb from the Materials Project", "solid ZrSb from the Materials Project"]}, "unpaired_electrons_outside_4f_shells": {"+1": 0, "0": 1}}, "ground_state": {"method": "r²SCAN", "program": "our DFT code", "energy_above_hull_meV_per_atom": 0, "magnetic_order_without_4f_moments": "none"}, "notes_on_the_results": {"notes": ["Aligned by the mean electrostatic potential, HSE06's valence-band top lies 0.13 eV below r²SCAN's, and its conduction-band bottom 0.01 eV below r²SCAN's, whose gap is 0.01 eV with the supercell's settings. Since its bands meet or nearly do, r²SCAN's edges needn't be the same states as HSE06's, so whatever rests on them is rough. Spin–orbit coupling is left out, and may narrow that gap by up to a few tenths of an eV. The 4f electrons of Dy are held in the core, so any band edge, level or trapping that they would bring is left out. Unless it is said below, a deep level stays put while those edges move, so its depth changes by that edge's shift.", "No negative state was found to be stable in the gap (though the crossing (0/−1) lies only 0.34 eV inside the conduction band).", "At a charge of +1, it has 6 Sb at 3.05 to 3.10 Å and 8 Li at 3.54 to 3.65 Å, where Dy had 6 Sb at 3.16 Å and 8 Li at 3.59 to 3.64 Å. At a charge of 0, with one unpaired electron and 67% of the atoms' spin on one Zr, it has 6 Sb at 3.06 to 3.11 Å and 8 Li at 3.52 to 3.62 Å, where Dy had 6 Sb at 3.16 Å and 8 Li at 3.59 to 3.64 Å.", "Where Zr has a partly filled d or f shell, its levels are less sure, since r²SCAN misplaces such a shell. Not every starting structure settled in the search for a distortion that traps an electron at a charge of +1, so a lower state at a charge of 0 may have been missed. At a charge of −1 the extra electrons spread widely from each of the search's usual starting structures that settled in PBEsol, whose conduction band lies too low. So four distorted starting structures were relaxed again at a k-point where that band lies 0.10 eV higher. None gave a settled structure with those electrons localised in the gap. A DX centre isn't ruled out.", "At a charge of −1, where it isn't stable, the last carriers may be the band's own, which only so small a cell holds near the defect. The level (+1/0) lies inside r²SCAN's own valence band, and would leave the gap if it moved with that edge to HSE06's. The level (+1/0) lies so near the valence-band top that the charge +1 may not be stable. Only the nearest neighbours are listed, so longer bonds may be left out.", "The remaining notes are on the crystal's structure and ground state.", "The ground state's bands, in r²SCAN, touch or overlap only slightly, and that functional can close a real gap."]}, "run_times": {"this_property": ["Our DFT code, r²SCAN single point, 2 runs (6 atoms): 6 s (100 k-points) and 8 s (384 k-points) on 4 vCPUs (AMD EPYC).", "Our DFT code, HSE06 single point with band energies (6 atoms, 144 k-points, bands at 1 k-point): 38 s on 16 vCPUs (AMD EPYC).", "Our DFT code, r²SCAN single point with band energies (6 atoms, 196 k-points, bands at 4 k-points): 7 s on 4 vCPUs (AMD EPYC).", "Our DFT code, r²SCAN DFPT permittivity and Born charges with their ground state (6 atoms, 75 k-points): 1.8 min on 4 vCPUs (AMD EPYC).", "Our DFT code, r²SCAN DFPT Γ-point phonons with their ground state (6 atoms, 75 k-points): 4.2 min on 4 vCPUs (AMD EPYC).", "pydefect, finite-size charge corrections, 10 runs: 2 to 3 s each on 4 vCPUs, summing to 27 s.", "Its runs, timed or not, include those on the perfect crystal, and any on an element, but not those behind its hull of competing phases."]}}